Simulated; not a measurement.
{"material": "amorphous Sn₀.₆Sc₀.₄O₁.₈ on 4H-SiC", "family": "amorphous insulators on GaN and silicon carbide", "design": {"channel": "4H-SiC", "host": "Sn", "guest": "Sc", "share": 0.4, "nitrogen": 0}, "what": "one periodic stack of amorphous Sn₀.₆Sc₀.₄O₁.₈ and 4H-SiC(0001), with two interfaces", "formula": "Sc14Sn21C120H24O75Si120", "method": "Quenched from the melt with the learned potential PET-MAD, and partly relaxed in r²SCAN with the channel's inner planes held. The barriers use this stack's line-up, HSE06 edges for the channel, and dielectric-dependent PBE0 edges for the vibrating glass. The channel is two mirrored halves, whose backs are capped with hydrogen and face each other across a gap.", "check_against_measurements": {"summary": "Barriers for holes were compared with 18 photoemission values from three groups, mostly of simple oxides on GaN. A change of insulator within one group's values was 0.63 eV off, against 1.03 eV for predicting no change, but among the metal oxides alone it was hardly better than predicting no change. Barriers for electrons failed the same check (1.6 eV off, no better than no change), and oxynitrides, the interface's own dipole and the other properties are unchecked.", "properties": {"barrier for holes": {"bar": "missed, with an error in a change of 0.63 eV, where 0.5 was allowed and predicting no change gives 1.03", "least_change_taken_as_resolved": "0.65 eV"}}, "failed": {"barrier for electrons": "an error in a change of 1.63 eV, against a bar of 0.50 and 1.60 for predicting no change"}}, "known_limit": "Against 12 measured cases on GaN and SiC, ten of this method's conduction edges were within about 0.8 eV, as often high as low. MgO's was about 3 eV too low, and that of an oxide of Al and Ti 1.5 eV too high. So a change in the barrier for electrons between insulators was no better than predicting none.", "caveats": ["By our own rule, a cell is partly crystallised if its cations' strongest Bragg peak is over half a perfect crystal's. Glassy ones have 0.15 to 0.4 of it, and some lie between.", "The hybrid's gaps of these glasses can miss those of real films by about 2 eV either way. Silica's is 9.9 eV against a measured 8.9 (Afanas'ev and Stesmans, 2000), and MgO's barriers on GaN are 2.3 eV for holes and 0.1 for electrons, against a measured 1.2 and 2.8 (Supardan and colleagues, 2019)."], "quench_ps": 13.8, "partly_crystallised": false, "strongest_bragg_peak_of_the_cations": 0.314, "barriers_ev": {"electrons": -1.021, "holes": 1.855}, "r2scan_gap_at_one_k_point_ev": 1.829, "largest_force_left_ev_angstrom": 0.109, "structure_from_learned_potential": {"lattice_angstrom": [[9.228, 5.328, 0.0], [-9.228, 5.328, 0.0], [0.0, 0.0, 43.636]], "sites_fractional": [["Si", 0.0026, 0.5075, 0.6287], ["Si", 0.1692, 0.8382, 0.6283], ["Si", 0.0032, 0.007, 0.6272], ["Si", 0.1692, 0.3373, 0.628], ["Si", 0.3404, 0.6719, 0.6292], ["Si", 0.336, 0.1718, 0.6271], ["Si", 0.4982, 0.5013, 0.6296], ["Si", 0.6729, 0.8413, 0.6268], ["Si", 0.5032, 0.0016, 0.6281], ["Si", 0.6674, 0.3381, 0.6286], ["Si", 0.839, 0.6732, 0.6299], ["Si", 0.8373, 0.1754, 0.6289], ["C", 0.1715, 0.6721, 0.6148], ["C", 0.3359, 0.0033, 0.6142], ["C", 0.1697, 0.1717, 0.613], ["C", 0.3351, 0.5039, 0.6139], ["C", 0.5039, 0.8366, 0.6133], ["C", 0.5015, 0.3381, 0.6136], ["C", 0.6691, 0.6696, 0.6155], ["C", 0.8371, 0.0076, 0.6133], ["C", 0.6682, 0.1701, 0.6139], ["C", 0.8358, 0.5055, 0.6144], ["C", 0.003, 0.8381, 0.6137], ["C", 0.0034, 0.3401, 0.6141], ["Si", 0.1675, 0.6674, 0.5709], ["Si", 0.3337, 0.0004, 0.5705], ["Si", 0.1672, 0.1676, 0.5701], ["Si", 0.3336, 0.5007, 0.5707], ["Si", 0.5005, 0.8336, 0.5703], ["Si", 0.5002, 0.3344, 0.5705], ["Si", 0.667, 0.6666, 0.5711], ["Si", 0.8338, 0.0015, 0.5702], ["Si", 0.6669, 0.1671, 0.5707], ["Si", 0.8337, 0.5011, 0.5709], ["Si", 0.0004, 0.8337, 0.5705], ["Si", 0.0004, 0.3346, 0.5707], ["C", 0.1667, 0.5, 0.556], ["C", 0.3333, 0.8333, 0.556], ["C", 0.1667, 1.0, 0.556], ["C", 0.3333, 0.3333, 0.556], ["C", 0.5, 0.6667, 0.556], ["C", 0.5, 0.1667, 0.556], ["C", 0.6667, 0.5, 0.556], ["C", 0.8333, 0.8333, 0.556], ["C", 0.6667, 1.0, 0.556], ["C", 0.8333, 0.3333, 0.556], ["C", 0.0, 0.6667, 0.556], ["C", 0.0, 0.1667, 0.556], ["Si", 0.1667, 0.5, 0.5126], ["Si", 0.3333, 0.8333, 0.5126], ["Si", 0.1667, 1.0, 0.5126], ["Si", 0.3333, 0.3333, 0.5126], ["Si", 0.5, 0.6667, 0.5126], ["Si", 0.5, 0.1667, 0.5126], ["Si", 0.6667, 0.5, 0.5126], ["Si", 0.8333, 0.8333, 0.5126], ["Si", 0.6667, 1.0, 0.5126], ["Si", 0.8333, 0.3333, 0.5126], ["Si", 0.0, 0.6667, 0.5126], ["Si", 0.0, 0.1667, 0.5126], ["C", 0.1667, 0.6667, 0.4982], ["C", 0.3333, 0.0, 0.4982], ["C", 0.1667, 0.1667, 0.4982], ["C", 0.3333, 0.5, 0.4982], ["C", 0.5, 0.8333, 0.4982], ["C", 0.5, 0.3333, 0.4982], ["C", 0.6667, 0.6667, 0.4982], ["C", 0.8333, 0.0, 0.4982], ["C", 0.6667, 0.1667, 0.4982], ["C", 0.8333, 0.5, 0.4982], ["C", 0.0, 0.8333, 0.4982], ["C", 0.0, 0.3333, 0.4982], ["Si", 0.1667, 0.6667, 0.4549], ["Si", 0.3333, 0.0, 0.4549], ["Si", 0.1667, 0.1667, 0.4549], ["Si", 0.3333, 0.5, 0.4549], ["Si", 0.5, 0.8333, 0.4549], ["Si", 0.5, 0.3333, 0.4549], ["Si", 0.6667, 0.6667, 0.4549], ["Si", 0.8333, 0.0, 0.4549], ["Si", 0.6667, 0.1667, 0.4549], ["Si", 0.8333, 0.5, 0.4549], ["Si", 0.0, 0.8333, 0.4549], ["Si", 0.0, 0.3333, 0.4549], ["C", 1.0, 0.5, 0.4406], ["C", 0.1667, 0.8333, 0.4406], ["C", 0.0, 0.0, 0.4406], ["C", 0.1667, 0.3333, 0.4406], ["C", 0.3333, 0.6667, 0.4406], ["C", 0.3333, 0.1667, 0.4406], ["C", 0.5, 0.5, 0.4406], ["C", 0.6667, 0.8333, 0.4406], ["C", 0.5, 1.0, 0.4406], ["C", 0.6667, 0.3333, 0.4406], ["C", 0.8333, 0.6667, 0.4406], ["C", 0.8333, 0.1667, 0.4406], ["Si", 1.0, 0.5, 0.3972], ["Si", 0.1667, 0.8333, 0.3972], ["Si", 0.0, 0.0, 0.3972], ["Si", 0.1667, 0.3333, 0.3972], ["Si", 0.3333, 0.6667, 0.3972], ["Si", 0.3333, 0.1667, 0.3972], ["Si", 0.5, 0.5, 0.3972], ["Si", 0.6667, 0.8333, 0.3972], ["Si", 0.5, 1.0, 0.3972], ["Si", 0.6667, 0.3333, 0.3972], ["Si", 0.8333, 0.6667, 0.3972], ["Si", 0.8333, 0.1667, 0.3972], ["C", 0.1667, 0.6667, 0.3828], ["C", 0.3333, 0.0, 0.3828], ["C", 0.1667, 0.1667, 0.3828], ["C", 0.3333, 0.5, 0.3828], ["C", 0.5, 0.8333, 0.3828], ["C", 0.5, 0.3333, 0.3828], ["C", 0.6667, 0.6667, 0.3828], ["C", 0.8333, 0.0, 0.3828], ["C", 0.6667, 0.1667, 0.3828], ["C", 0.8333, 0.5, 0.3828], ["C", 0.0, 0.8333, 0.3828], ["C", 0.0, 0.3333, 0.3828], ["H", 0.1667, 0.6667, 0.3582], ["H", 0.3333, 0.0, 0.3582], ["H", 0.1667, 0.1667, 0.3582], ["H", 0.3333, 0.5, 0.3582], ["H", 0.5, 0.8333, 0.3582], ["H", 0.5, 0.3333, 0.3582], ["H", 0.6667, 0.6667, 0.3582], ["H", 0.8333, 0.0, 0.3582], ["H", 0.6667, 0.1667, 0.3582], ["H", 0.8333, 0.5, 0.3582], ["H", 0.0, 0.8333, 0.3582], ["H", 0.0, 0.3333, 0.3582], ["Si", 0.9963, 0.4989, 1.0], ["Si", 0.1661, 0.8333, 0.0007], ["Si", 0.9986, 0.0037, 0.999], ["Si", 0.1655, 0.3357, 0.9991], ["Si", 0.3345, 0.6677, 0.9995], ["Si", 0.3312, 0.1683, 0.0001], ["Si", 0.4975, 0.5011, 0.9994], ["Si", 0.6654, 0.8326, 0.9988], ["Si", 0.4984, 0.0022, 0.0003], ["Si", 0.6626, 0.3341, 0.0006], ["Si", 0.8329, 0.6692, 0.9998], ["Si", 0.8329, 0.1698, 0.9993], ["C", 0.165, 0.6653, 0.0139], ["C", 0.3314, 0.0005, 0.0147], ["C", 0.1645, 0.1678, 0.0141], ["C", 0.3318, 0.5014, 0.0144], ["C", 0.5004, 0.8354, 0.0139], ["C", 0.498, 0.3344, 0.0145], ["C", 0.6665, 0.6678, 0.0142], ["C", 0.8309, 0.0014, 0.0135], ["C", 0.6659, 0.1685, 0.0141], ["C", 0.8309, 0.5012, 0.0141], ["C", 0.9999, 0.8361, 0.0138], ["C", 0.9979, 0.3348, 0.0144], ["Si", 0.1665, 0.666, 0.0575], ["Si", 0.3329, 1.0, 0.0578], ["Si", 0.1661, 0.1667, 0.0573], ["Si", 0.333, 0.5003, 0.0574], ["Si", 0.5004, 0.8336, 0.0574], ["Si", 0.4997, 0.3337, 0.0576], ["Si", 0.6667, 0.6669, 0.0574], ["Si", 0.8328, 0.0002, 0.0572], ["Si", 0.6667, 0.1669, 0.0576], ["Si", 0.8327, 0.5002, 0.0577], ["Si", 0.0, 0.8342, 0.0574], ["Si", 0.9997, 0.3336, 0.0575], ["C", 0.1667, 0.5, 0.072], ["C", 0.3333, 0.8333, 0.072], ["C", 0.1667, 1.0, 0.072], ["C", 0.3333, 0.3333, 0.072], ["C", 0.5, 0.6667, 0.072], ["C", 0.5, 0.1667, 0.072], ["C", 0.6667, 0.5, 0.072], ["C", 0.8333, 0.8333, 0.072], ["C", 0.6667, 1.0, 0.072], ["C", 0.8333, 0.3333, 0.072], ["C", 0.0, 0.6667, 0.072], ["C", 0.0, 0.1667, 0.072], ["Si", 0.1667, 0.5, 0.1154], ["Si", 0.3333, 0.8333, 0.1154], ["Si", 0.1667, 1.0, 0.1154], ["Si", 0.3333, 0.3333, 0.1154], ["Si", 0.5, 0.6667, 0.1154], ["Si", 0.5, 0.1667, 0.1154], ["Si", 0.6667, 0.5, 0.1154], ["Si", 0.8333, 0.8333, 0.1154], ["Si", 0.6667, 1.0, 0.1154], ["Si", 0.8333, 0.3333, 0.1154], ["Si", 0.0, 0.6667, 0.1154], ["Si", 0.0, 0.1667, 0.1154], ["C", 0.1667, 0.6667, 0.1299], ["C", 0.3333, 0.0, 0.1299], ["C", 0.1667, 0.1667, 0.1299], ["C", 0.3333, 0.5, 0.1299], ["C", 0.5, 0.8333, 0.1299], ["C", 0.5, 0.3333, 0.1299], ["C", 0.6667, 0.6667, 0.1299], ["C", 0.8333, 0.0, 0.1299], ["C", 0.6667, 0.1667, 0.1299], ["C", 0.8333, 0.5, 0.1299], ["C", 0.0, 0.8333, 0.1299], ["C", 0.0, 0.3333, 0.1299], ["Si", 0.1667, 0.6667, 0.1731], ["Si", 0.3333, 0.0, 0.1731], ["Si", 0.1667, 0.1667, 0.1731], ["Si", 0.3333, 0.5, 0.1731], ["Si", 0.5, 0.8333, 0.1731], ["Si", 0.5, 0.3333, 0.1731], ["Si", 0.6667, 0.6667, 0.1731], ["Si", 0.8333, 0.0, 0.1731], ["Si", 0.6667, 0.1667, 0.1731], ["Si", 0.8333, 0.5, 0.1731], ["Si", 0.0, 0.8333, 0.1731], ["Si", 0.0, 0.3333, 0.1731], ["C", 1.0, 0.5, 0.1874], ["C", 0.1667, 0.8333, 0.1874], ["C", 0.0, 0.0, 0.1874], ["C", 0.1667, 0.3333, 0.1874], ["C", 0.3333, 0.6667, 0.1874], ["C", 0.3333, 0.1667, 0.1874], ["C", 0.5, 0.5, 0.1874], ["C", 0.6667, 0.8333, 0.1874], ["C", 0.5, 1.0, 0.1874], ["C", 0.6667, 0.3333, 0.1874], ["C", 0.8333, 0.6667, 0.1874], ["C", 0.8333, 0.1667, 0.1874], ["Si", 1.0, 0.5, 0.2308], ["Si", 0.1667, 0.8333, 0.2308], ["Si", 0.0, 0.0, 0.2308], ["Si", 0.1667, 0.3333, 0.2308], ["Si", 0.3333, 0.6667, 0.2308], ["Si", 0.3333, 0.1667, 0.2308], ["Si", 0.5, 0.5, 0.2308], ["Si", 0.6667, 0.8333, 0.2308], ["Si", 0.5, 1.0, 0.2308], ["Si", 0.6667, 0.3333, 0.2308], ["Si", 0.8333, 0.6667, 0.2308], ["Si", 0.8333, 0.1667, 0.2308], ["C", 0.1667, 0.6667, 0.2453], ["C", 0.3333, 0.0, 0.2453], ["C", 0.1667, 0.1667, 0.2453], ["C", 0.3333, 0.5, 0.2453], ["C", 0.5, 0.8333, 0.2453], ["C", 0.5, 0.3333, 0.2453], ["C", 0.6667, 0.6667, 0.2453], ["C", 0.8333, 0.0, 0.2453], ["C", 0.6667, 0.1667, 0.2453], ["C", 0.8333, 0.5, 0.2453], ["C", 0.0, 0.8333, 0.2453], ["C", 0.0, 0.3333, 0.2453], ["H", 0.1667, 0.6667, 0.2698], ["H", 0.3333, 0.0, 0.2698], ["H", 0.1667, 0.1667, 0.2698], ["H", 0.3333, 0.5, 0.2698], ["H", 0.5, 0.8333, 0.2698], ["H", 0.5, 0.3333, 0.2698], ["H", 0.6667, 0.6667, 0.2698], ["H", 0.8333, 0.0, 0.2698], ["H", 0.6667, 0.1667, 0.2698], ["H", 0.8333, 0.5, 0.2698], ["H", 0.0, 0.8333, 0.2698], ["H", 0.0, 0.3333, 0.2698], ["O", 0.8705, 0.6781, 0.8509], ["O", 0.6142, 0.9906, 0.8493], ["O", 0.6566, 0.327, 0.9621], ["Sc", 0.4117, 0.5053, 0.8108], ["Sn", 0.1769, 0.7361, 0.8162], ["Sn", 0.8596, 0.9114, 0.6963], ["O", 0.5045, 0.4527, 0.7316], ["O", 0.9207, 0.2934, 0.7766], ["Sc", 0.0296, 0.1941, 0.931], ["Sc", 0.1316, 0.0014, 0.8852], ["Sn", 0.5185, 0.8104, 0.6954], ["O", 0.225, 0.8707, 0.7291], ["O", 0.6306, 0.1873, 0.9075], ["O", 0.1779, 0.6862, 0.9108], ["O", 0.4849, 0.4959, 0.667], ["O", 0.0458, 0.5493, 0.7244], ["O", 0.3142, 0.1319, 0.8614], ["O", 0.3582, 0.68, 0.6666], ["O", 0.1755, 0.1921, 0.9031], ["Sn", 0.8705, 0.4558, 0.7589], ["Sn", 0.3444, 0.3364, 0.8758], ["O", 0.5418, 0.461, 0.846], ["O", 0.0068, 0.5206, 0.6666], ["Sc", 0.0194, 0.3712, 0.6954], ["Sc", 0.2818, 0.1362, 0.8146], ["Sc", 0.4278, 0.9448, 0.752], ["O", 0.5039, 0.9914, 0.6659], ["O", 0.6635, 0.8199, 0.961], ["O", 0.1186, 0.8857, 0.8078], ["O", 0.8398, 0.1817, 0.9614], ["O", 0.6273, 0.9975, 0.778], ["O", 0.3354, 0.5104, 0.8943], ["Sn", 0.9315, 0.3965, 0.8647], ["Sn", 0.8061, 0.3159, 0.9333], ["Sc", 0.2248, 0.5856, 0.7527], ["O", 0.8435, 0.1943, 0.6663], ["O", 0.0602, 0.5986, 0.7825], ["O", 0.4755, 0.1301, 0.7177], ["Sn", 0.9987, 0.6833, 0.6989], ["Sc", 0.4853, 0.6252, 0.9299], ["O", 0.3491, 0.6822, 0.962], ["O", 0.9856, 0.0067, 0.9613], ["O", 0.1684, 0.8204, 0.9626], ["O", 0.1689, 0.8416, 0.6669], ["O", 0.8245, 0.2899, 0.7219], ["Sn", 0.6961, 0.6499, 0.755], ["O", 0.0043, 0.9932, 0.8508], ["O", 0.8652, 0.0118, 0.906], ["O", 0.2488, 0.3221, 0.8352], ["Sn", 0.9049, 0.8235, 0.8198], ["O", 0.9759, 0.495, 0.9617], ["O", 0.3558, 0.8016, 0.7903], ["O", 0.4386, 0.3401, 0.7916], ["O", 0.1092, 0.1257, 0.7879], ["Sn", 0.5608, 0.8489, 0.812], ["O", 0.3312, 0.1751, 0.6648], ["Sn", 0.828, 0.8429, 0.9324], ["O", 0.9561, 0.3163, 0.9049], ["O", 0.9283, 0.0742, 0.7275], ["O", 0.2372, 0.4687, 0.787], ["O", 0.3298, 0.1692, 0.9631], ["Sn", 0.6251, 0.3639, 0.8138], ["O", 0.8475, 0.681, 0.9618], ["O", 0.5034, 0.3664, 0.9051], ["Sc", 0.6581, 0.1795, 0.6901], ["O", 0.8255, 0.5856, 0.7308], ["O", 0.6541, 0.2945, 0.7688], ["O", 0.1538, 0.3315, 0.9626], ["Sn", 0.0034, 0.6664, 0.9333], ["Sn", 0.3104, 0.6736, 0.875], ["O", 0.8546, 0.5001, 0.9066], ["O", 0.6854, 0.8594, 0.665], ["O", 0.258, 0.1836, 0.7226], ["O", 0.3947, 0.7515, 0.732], ["Sc", 0.0968, 0.9742, 0.7586], ["O", 0.9381, 0.2364, 0.8426], ["O", 0.6287, 0.003, 0.7181], ["O", 0.6778, 0.766, 0.7189], ["O", 0.4915, 0.0103, 0.9627], ["O", 0.6617, 0.3339, 0.6653], ["O", 0.207, 0.4346, 0.7204], ["O", 0.014, 0.8777, 0.7139], ["O", 0.495, 0.1562, 0.8239], ["Sn", 0.4569, 0.2606, 0.7501], ["O", 0.7488, 0.3816, 0.8514], ["O", 0.8839, 0.8294, 0.7733], ["O", 0.751, 0.8748, 0.8276], ["O", 0.4646, 0.7985, 0.9065], ["Sc", 0.8274, 0.0319, 0.8607], ["O", 0.0056, 0.0184, 0.6642], ["Sn", 0.3333, 0.377, 0.6979], ["Sn", 0.7929, 0.1176, 0.7501], ["Sc", 0.4787, 0.0581, 0.8638], ["O", 0.1164, 0.5644, 0.8489], ["O", 0.5628, 0.6756, 0.7847], ["Sc", 0.7112, 0.5463, 0.8779], ["O", 0.8557, 0.6919, 0.6675], ["O", 0.3003, 0.8455, 0.8537], ["O", 0.4264, 0.6721, 0.8382], ["O", 0.1664, 0.337, 0.6658], ["O", 0.9939, 0.8271, 0.9123], ["O", 0.3405, 0.006, 0.9097], ["O", 0.6752, 0.6787, 0.9074], ["Sc", 0.0787, 0.2831, 0.8047], ["Sn", 0.348, 0.8469, 0.9354], ["O", 0.76, 0.5501, 0.7903], ["Sn", 0.4731, 0.1994, 0.9316], ["Sn", 0.2665, 0.0205, 0.6969], ["O", 0.3278, 0.0675, 0.7716], ["O", 0.4942, 0.5056, 0.963]]}, "structure_after_r2scan": {"lattice_angstrom": [[9.228, 5.328, 0.0], [-9.228, 5.328, 0.0], [0.0, 0.0, 43.636]], "sites_fractional": [["Si", 0.0025, 0.5052, 0.6287], ["Si", 0.1652, 0.8349, 0.6267], ["Si", 0.0018, 0.0034, 0.6273], ["Si", 0.1681, 0.3346, 0.6274], ["Si", 0.3397, 0.6708, 0.6297], ["Si", 0.3345, 0.1705, 0.6267], ["Si", 0.4965, 0.4993, 0.6301], ["Si", 0.6705, 0.8379, 0.6272], ["Si", 0.4964, 0.0014, 0.6274], ["Si", 0.6669, 0.3344, 0.6293], ["Si", 0.8371, 0.6705, 0.6297], ["Si", 0.8361, 0.1708, 0.6282], ["C", 0.1706, 0.6695, 0.6146], ["C", 0.3316, 0.0019, 0.6131], ["C", 0.1679, 0.169, 0.613], ["C", 0.3342, 0.5027, 0.614], ["C", 0.5026, 0.8367, 0.614], ["C", 0.5016, 0.3368, 0.6141], ["C", 0.6669, 0.667, 0.6155], ["C", 0.8353, 0.0037, 0.6134], ["C", 0.6667, 0.1673, 0.6139], ["C", 0.8347, 0.5029, 0.615], ["C", 0.9995, 0.8349, 0.6131], ["C", 0.002, 0.3377, 0.6141], ["Si", 0.1675, 0.6666, 0.5707], ["Si", 0.3328, 0.0004, 0.57], ["Si", 0.1668, 0.1669, 0.57], ["Si", 0.3335, 0.5006, 0.5707], ["Si", 0.5005, 0.8338, 0.5705], ["Si", 0.5005, 0.3344, 0.5707], ["Si", 0.6666, 0.6659, 0.5711], ["Si", 0.8334, 0.0007, 0.5702], ["Si", 0.6666, 0.1665, 0.5706], ["Si", 0.8335, 0.5006, 0.571], ["Si", 0.9995, 0.8332, 0.5702], ["Si", 0.0003, 0.3344, 0.5706], ["C", 0.1667, 0.5, 0.556], ["C", 0.3333, 0.8333, 0.556], ["C", 0.1667, 1.0, 0.556], ["C", 0.3333, 0.3333, 0.556], ["C", 0.5, 0.6667, 0.556], ["C", 0.5, 0.1667, 0.556], ["C", 0.6667, 0.5, 0.556], ["C", 0.8333, 0.8333, 0.556], ["C", 0.6667, 1.0, 0.556], ["C", 0.8333, 0.3333, 0.556], ["C", 0.0, 0.6667, 0.556], ["C", 0.0, 0.1667, 0.556], ["Si", 0.1667, 0.5, 0.5126], ["Si", 0.3333, 0.8333, 0.5126], ["Si", 0.1667, 1.0, 0.5126], ["Si", 0.3333, 0.3333, 0.5126], ["Si", 0.5, 0.6667, 0.5126], ["Si", 0.5, 0.1667, 0.5126], ["Si", 0.6667, 0.5, 0.5126], ["Si", 0.8333, 0.8333, 0.5126], ["Si", 0.6667, 1.0, 0.5126], ["Si", 0.8333, 0.3333, 0.5126], ["Si", 0.0, 0.6667, 0.5126], ["Si", 0.0, 0.1667, 0.5126], ["C", 0.1667, 0.6667, 0.4982], ["C", 0.3333, 0.0, 0.4982], ["C", 0.1667, 0.1667, 0.4982], ["C", 0.3333, 0.5, 0.4982], ["C", 0.5, 0.8333, 0.4982], ["C", 0.5, 0.3333, 0.4982], ["C", 0.6667, 0.6667, 0.4982], ["C", 0.8333, 0.0, 0.4982], ["C", 0.6667, 0.1667, 0.4982], ["C", 0.8333, 0.5, 0.4982], ["C", 0.0, 0.8333, 0.4982], ["C", 0.0, 0.3333, 0.4982], ["Si", 0.1667, 0.6667, 0.4549], ["Si", 0.3333, 0.0, 0.4549], ["Si", 0.1667, 0.1667, 0.4549], ["Si", 0.3333, 0.5, 0.4549], ["Si", 0.5, 0.8333, 0.4549], ["Si", 0.5, 0.3333, 0.4549], ["Si", 0.6667, 0.6667, 0.4549], ["Si", 0.8333, 0.0, 0.4549], ["Si", 0.6667, 0.1667, 0.4549], ["Si", 0.8333, 0.5, 0.4549], ["Si", 0.0, 0.8333, 0.4549], ["Si", 0.0, 0.3333, 0.4549], ["C", 1.0, 0.5, 0.4406], ["C", 0.1667, 0.8333, 0.4406], ["C", 0.0, 0.0, 0.4406], ["C", 0.1667, 0.3333, 0.4406], ["C", 0.3333, 0.6667, 0.4406], ["C", 0.3333, 0.1667, 0.4406], ["C", 0.5, 0.5, 0.4406], ["C", 0.6667, 0.8333, 0.4406], ["C", 0.5, 1.0, 0.4406], ["C", 0.6667, 0.3333, 0.4406], ["C", 0.8333, 0.6667, 0.4406], ["C", 0.8333, 0.1667, 0.4406], ["Si", 1.0, 0.5, 0.3972], ["Si", 0.1667, 0.8333, 0.3972], ["Si", 0.0, 0.0, 0.3972], ["Si", 0.1667, 0.3333, 0.3972], ["Si", 0.3333, 0.6667, 0.3972], ["Si", 0.3333, 0.1667, 0.3972], ["Si", 0.5, 0.5, 0.3972], ["Si", 0.6667, 0.8333, 0.3972], ["Si", 0.5, 1.0, 0.3972], ["Si", 0.6667, 0.3333, 0.3972], ["Si", 0.8333, 0.6667, 0.3972], ["Si", 0.8333, 0.1667, 0.3972], ["C", 0.1667, 0.6667, 0.3828], ["C", 0.3333, 0.0, 0.3828], ["C", 0.1667, 0.1667, 0.3828], ["C", 0.3333, 0.5, 0.3828], ["C", 0.5, 0.8333, 0.3828], ["C", 0.5, 0.3333, 0.3828], ["C", 0.6667, 0.6667, 0.3828], ["C", 0.8333, 0.0, 0.3828], ["C", 0.6667, 0.1667, 0.3828], ["C", 0.8333, 0.5, 0.3828], ["C", 0.0, 0.8333, 0.3828], ["C", 0.0, 0.3333, 0.3828], ["H", 0.1667, 0.6667, 0.3582], ["H", 0.3333, 0.0, 0.3582], ["H", 0.1667, 0.1667, 0.3582], ["H", 0.3333, 0.5, 0.3582], ["H", 0.5, 0.8333, 0.3582], ["H", 0.5, 0.3333, 0.3582], ["H", 0.6667, 0.6667, 0.3582], ["H", 0.8333, 0.0, 0.3582], ["H", 0.6667, 0.1667, 0.3582], ["H", 0.8333, 0.5, 0.3582], ["H", 0.0, 0.8333, 0.3582], ["H", 0.0, 0.3333, 0.3582], ["Si", 0.996, 0.4943, 0.0003], ["Si", 0.1662, 0.8289, 0.0005], ["Si", 0.9984, 0.9985, 0.9992], ["Si", 0.1654, 0.3311, 0.9991], ["Si", 0.3345, 0.6629, 0.9999], ["Si", 0.3311, 0.1638, 0.9999], ["Si", 0.4979, 0.4961, 0.9997], ["Si", 0.6653, 0.828, 0.9989], ["Si", 0.4981, 0.9979, 0.0003], ["Si", 0.6627, 0.3297, 0.0006], ["Si", 0.833, 0.6646, 1.0], ["Si", 0.8332, 0.1646, 0.9998], ["C", 0.165, 0.6615, 0.0139], ["C", 0.3313, 0.9966, 0.0145], ["C", 0.1648, 0.1639, 0.0139], ["C", 0.3319, 0.4971, 0.0143], ["C", 0.5005, 0.8318, 0.0138], ["C", 0.4981, 0.33, 0.0145], ["C", 0.6667, 0.6638, 0.0141], ["C", 0.831, 0.9968, 0.0136], ["C", 0.6659, 0.1643, 0.014], ["C", 0.8308, 0.4972, 0.0141], ["C", 0.0002, 0.832, 0.0137], ["C", 0.9984, 0.3308, 0.0144], ["Si", 0.1664, 0.6652, 0.0575], ["Si", 0.3326, 0.9993, 0.0577], ["Si", 0.1662, 0.1661, 0.0573], ["Si", 0.3328, 0.4994, 0.0574], ["Si", 0.5005, 0.8331, 0.0574], ["Si", 0.4996, 0.3328, 0.0576], ["Si", 0.6668, 0.6663, 0.0574], ["Si", 0.8327, 0.9994, 0.0572], ["Si", 0.6665, 0.1661, 0.0576], ["Si", 0.8325, 0.4995, 0.0577], ["Si", 0.0002, 0.8336, 0.0574], ["Si", 0.9999, 0.3331, 0.0576], ["C", 0.1667, 0.5, 0.072], ["C", 0.3333, 0.8333, 0.072], ["C", 0.1667, 1.0, 0.072], ["C", 0.3333, 0.3333, 0.072], ["C", 0.5, 0.6667, 0.072], ["C", 0.5, 0.1667, 0.072], ["C", 0.6667, 0.5, 0.072], ["C", 0.8333, 0.8333, 0.072], ["C", 0.6667, 1.0, 0.072], ["C", 0.8333, 0.3333, 0.072], ["C", 0.0, 0.6667, 0.072], ["C", 0.0, 0.1667, 0.072], ["Si", 0.1667, 0.5, 0.1154], ["Si", 0.3333, 0.8333, 0.1154], ["Si", 0.1667, 1.0, 0.1154], ["Si", 0.3333, 0.3333, 0.1154], ["Si", 0.5, 0.6667, 0.1154], ["Si", 0.5, 0.1667, 0.1154], ["Si", 0.6667, 0.5, 0.1154], ["Si", 0.8333, 0.8333, 0.1154], ["Si", 0.6667, 1.0, 0.1154], ["Si", 0.8333, 0.3333, 0.1154], ["Si", 0.0, 0.6667, 0.1154], ["Si", 0.0, 0.1667, 0.1154], ["C", 0.1667, 0.6667, 0.1299], ["C", 0.3333, 0.0, 0.1299], ["C", 0.1667, 0.1667, 0.1299], ["C", 0.3333, 0.5, 0.1299], ["C", 0.5, 0.8333, 0.1299], ["C", 0.5, 0.3333, 0.1299], ["C", 0.6667, 0.6667, 0.1299], ["C", 0.8333, 0.0, 0.1299], ["C", 0.6667, 0.1667, 0.1299], ["C", 0.8333, 0.5, 0.1299], ["C", 0.0, 0.8333, 0.1299], ["C", 0.0, 0.3333, 0.1299], ["Si", 0.1667, 0.6667, 0.1731], ["Si", 0.3333, 0.0, 0.1731], ["Si", 0.1667, 0.1667, 0.1731], ["Si", 0.3333, 0.5, 0.1731], ["Si", 0.5, 0.8333, 0.1731], ["Si", 0.5, 0.3333, 0.1731], ["Si", 0.6667, 0.6667, 0.1731], ["Si", 0.8333, 0.0, 0.1731], ["Si", 0.6667, 0.1667, 0.1731], ["Si", 0.8333, 0.5, 0.1731], ["Si", 0.0, 0.8333, 0.1731], ["Si", 0.0, 0.3333, 0.1731], ["C", 1.0, 0.5, 0.1874], ["C", 0.1667, 0.8333, 0.1874], ["C", 0.0, 0.0, 0.1874], ["C", 0.1667, 0.3333, 0.1874], ["C", 0.3333, 0.6667, 0.1874], ["C", 0.3333, 0.1667, 0.1874], ["C", 0.5, 0.5, 0.1874], ["C", 0.6667, 0.8333, 0.1874], ["C", 0.5, 1.0, 0.1874], ["C", 0.6667, 0.3333, 0.1874], ["C", 0.8333, 0.6667, 0.1874], ["C", 0.8333, 0.1667, 0.1874], ["Si", 1.0, 0.5, 0.2308], ["Si", 0.1667, 0.8333, 0.2308], ["Si", 0.0, 0.0, 0.2308], ["Si", 0.1667, 0.3333, 0.2308], ["Si", 0.3333, 0.6667, 0.2308], ["Si", 0.3333, 0.1667, 0.2308], ["Si", 0.5, 0.5, 0.2308], ["Si", 0.6667, 0.8333, 0.2308], ["Si", 0.5, 1.0, 0.2308], ["Si", 0.6667, 0.3333, 0.2308], ["Si", 0.8333, 0.6667, 0.2308], ["Si", 0.8333, 0.1667, 0.2308], ["C", 0.1667, 0.6667, 0.2453], ["C", 0.3333, 0.0, 0.2453], ["C", 0.1667, 0.1667, 0.2453], ["C", 0.3333, 0.5, 0.2453], ["C", 0.5, 0.8333, 0.2453], ["C", 0.5, 0.3333, 0.2453], ["C", 0.6667, 0.6667, 0.2453], ["C", 0.8333, 0.0, 0.2453], ["C", 0.6667, 0.1667, 0.2453], ["C", 0.8333, 0.5, 0.2453], ["C", 0.0, 0.8333, 0.2453], ["C", 0.0, 0.3333, 0.2453], ["H", 0.1667, 0.6667, 0.2698], ["H", 0.3333, 0.0, 0.2698], ["H", 0.1667, 0.1667, 0.2698], ["H", 0.3333, 0.5, 0.2698], ["H", 0.5, 0.8333, 0.2698], ["H", 0.5, 0.3333, 0.2698], ["H", 0.6667, 0.6667, 0.2698], ["H", 0.8333, 0.0, 0.2698], ["H", 0.6667, 0.1667, 0.2698], ["H", 0.8333, 0.5, 0.2698], ["H", 0.0, 0.8333, 0.2698], ["H", 0.0, 0.3333, 0.2698], ["O", 0.8526, 0.6572, 0.8507], ["O", 0.6116, 0.965, 0.8492], ["O", 0.6578, 0.3192, 0.962], ["Sc", 0.4111, 0.4778, 0.8112], ["Sn", 0.1762, 0.7087, 0.8163], ["Sn", 0.8609, 0.867, 0.6934], ["O", 0.4943, 0.4113, 0.7298], ["O", 0.9161, 0.2595, 0.7761], ["Sc", 0.0309, 0.1808, 0.9319], ["Sc", 0.1319, 0.9846, 0.8856], ["Sn", 0.5211, 0.76, 0.6981], ["O", 0.2437, 0.8298, 0.7196], ["O", 0.6341, 0.1729, 0.9085], ["O", 0.1776, 0.6727, 0.9107], ["O", 0.4798, 0.4934, 0.6678], ["O", 0.0472, 0.5194, 0.7249], ["O", 0.3125, 0.1108, 0.861], ["O", 0.3592, 0.6817, 0.6672], ["O", 0.1753, 0.1747, 0.9034], ["Sn", 0.8673, 0.4245, 0.7593], ["Sn", 0.3434, 0.3158, 0.8762], ["O", 0.5372, 0.4332, 0.846], ["O", 0.0102, 0.5139, 0.6671], ["Sc", 0.0205, 0.3521, 0.6943], ["Sc", 0.2741, 0.0982, 0.8143], ["Sc", 0.42, 0.9052, 0.7505], ["O", 0.479, 0.0021, 0.6651], ["O", 0.6629, 0.8118, 0.961], ["O", 0.1213, 0.8606, 0.8147], ["O", 0.8407, 0.1716, 0.9618], ["O", 0.6201, 0.9634, 0.776], ["O", 0.3393, 0.4938, 0.8947], ["Sn", 0.9288, 0.3792, 0.8661], ["Sn", 0.8082, 0.3048, 0.9343], ["Sc", 0.2203, 0.5441, 0.7528], ["O", 0.8433, 0.1839, 0.6657], ["O", 0.0593, 0.5662, 0.7832], ["O", 0.4857, 0.1096, 0.7194], ["Sn", 0.0219, 0.6708, 0.7002], ["Sc", 0.486, 0.6142, 0.9308], ["O", 0.349, 0.6725, 0.9622], ["O", 0.9853, 0.9966, 0.9613], ["O", 0.1686, 0.8117, 0.9622], ["O", 0.1615, 0.836, 0.6647], ["O", 0.8237, 0.2604, 0.722], ["Sn", 0.7087, 0.6269, 0.7564], ["O", 0.0006, 0.9772, 0.8521], ["O", 0.8622, 0.9974, 0.9067], ["O", 0.2446, 0.3038, 0.8367], ["Sn", 0.9102, 0.8112, 0.8206], ["O", 0.9753, 0.4865, 0.9618], ["O", 0.3534, 0.7746, 0.79], ["O", 0.432, 0.3065, 0.7921], ["O", 0.1009, 0.101, 0.7901], ["Sn", 0.5605, 0.8238, 0.8118], ["O", 0.3335, 0.1728, 0.6649], ["Sn", 0.8266, 0.8294, 0.933], ["O", 0.9578, 0.3032, 0.9058], ["O", 0.9197, 0.0264, 0.7289], ["O", 0.2351, 0.4368, 0.7877], ["O", 0.3302, 0.1609, 0.9628], ["Sn", 0.6206, 0.3345, 0.8144], ["O", 0.8483, 0.6732, 0.9617], ["O", 0.5032, 0.3454, 0.9049], ["Sc", 0.6613, 0.1633, 0.6893], ["O", 0.8306, 0.5585, 0.731], ["O", 0.6507, 0.2646, 0.7696], ["O", 0.1547, 0.3244, 0.9624], ["Sn", 0.0041, 0.655, 0.9334], ["Sn", 0.3125, 0.6531, 0.8754], ["O", 0.8562, 0.4864, 0.9064], ["O", 0.683, 0.8455, 0.6656], ["O", 0.2522, 0.1419, 0.7204], ["O", 0.4009, 0.7067, 0.7348], ["Sc", 0.0802, 0.9852, 0.7532], ["O", 0.9309, 0.2177, 0.8439], ["O", 0.6197, 0.9672, 0.7158], ["O", 0.6818, 0.7293, 0.7185], ["O", 0.4896, 0.0021, 0.9623], ["O", 0.6647, 0.3229, 0.6661], ["O", 0.1996, 0.392, 0.7205], ["O", 0.012, 0.844, 0.7155], ["O", 0.4904, 0.1249, 0.8235], ["Sn", 0.4505, 0.2274, 0.7509], ["O", 0.7469, 0.3601, 0.8515], ["O", 0.8917, 0.8067, 0.774], ["O", 0.7585, 0.8679, 0.8251], ["O", 0.4639, 0.7845, 0.9065], ["Sc", 0.8229, 0.0116, 0.8614], ["O", 0.0022, 0.0084, 0.6644], ["Sn", 0.3292, 0.3402, 0.6964], ["Sn", 0.787, 0.0849, 0.7487], ["Sc", 0.4757, 0.0322, 0.8642], ["O", 0.1154, 0.5414, 0.8497], ["O", 0.5681, 0.6457, 0.7851], ["Sc", 0.705, 0.5251, 0.8788], ["O", 0.8564, 0.6877, 0.6678], ["O", 0.3057, 0.8207, 0.8534], ["O", 0.4271, 0.6481, 0.838], ["O", 0.1663, 0.3273, 0.665], ["O", 0.9913, 0.8123, 0.912], ["O", 0.342, 0.9907, 0.9095], ["O", 0.6741, 0.6635, 0.908], ["Sc", 0.0734, 0.2598, 0.8072], ["Sn", 0.3476, 0.8329, 0.9356], ["O", 0.7604, 0.5185, 0.7903], ["Sn", 0.4748, 0.1823, 0.9325], ["Sn", 0.303, 0.0034, 0.6924], ["O", 0.3083, 0.0287, 0.7695], ["O", 0.4957, 0.4954, 0.9631]]}, "definitions": "The barrier for holes is the channel's valence edge less the insulator's, and that for electrons is the insulator's conduction edge less the channel's. By our own rule, the glass's valence edge passes over one filled level for every 20 anions, which in oxides usually puts it 0.2 to 0.7 eV under the highest, and with nitrogen can put it further. Its conduction edge passes over up to as many empty levels that are spread over fewer than ten atoms.", "run_times": ["r²SCAN and HSE06 on the channel's crystal (8 atoms): 8 s on 16 vCPUs (Intel Xeon).", "melt, quench and vibrations of the glass with PET-MAD, 6 runs (112 atoms): 2,767 to 2,899 s each on 4 vCPUs (AMD EPYC).", "r²SCAN relaxation of the glass in the DFT code, 6 runs (112 atoms): 122 to 1,559 s each on 16 vCPUs (AMD EPYC, Intel Xeon).", "levels of the glass in the DFT code, once with HSE06 and twice with dielectric-dependent PBE0, 6 runs (112 atoms): 342 to 696 s each on 16 vCPUs (AMD EPYC, Intel Xeon).", "melt and quench of the insulator on the channel with PET-MAD, 10 runs (278 atoms): 900 to 1,630 s each on 16 vCPUs (AMD EPYC, Intel Xeon).", "r²SCAN relaxation of the stack in the DFT code, 10 runs (374 atoms): 197 to 1,348 s each on 16 vCPUs (Intel Xeon)."]}